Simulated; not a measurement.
{"formula": "Sr2BiS4", "space_group": "Pbam", "property": "band gap", "method": {"name": "HSE06, without phonons or spin–orbit coupling", "program": "dft", "known_error": "In our tests HSE06 closed several narrow gaps, of up to 0.3 eV, and an optical one of 0.75 eV. A zero can also be false where the real crystal has a lower symmetry."}, "notes": ["The calculation keeps the crystal's symmetry, so it could miss a gap that needs orbitals or charges to order, or atoms to pair."], "structure": {"cell": {"a": 7.471, "b": 11.699, "c": 4.213}, "sites": [["Sr", "4g", 0.0932, 0.3167, 0], ["Bi", "2b", 0, 0, 0.5], ["S", "4g", 0.2318, 0.055, 0], ["S", "4h", 0.1319, 0.7882, 0.5]], "relaxed_in": "r²SCAN+rVV10", "starting_structure": "a calculated one from the Alexandria database"}, "values": {"band_gap_eV": 0.0, "band_gap_with_spin_orbit_eV": null}, "ground_state": {"method": "r²SCAN+rVV10", "program": "dft", "energy_above_hull_meV_per_atom": 104, "band_gap_eV": 0.0, "band_gap_with_spin_orbit_eV": 0.0, "magnetic_order": "none"}, "notes_on_the_results": {"notes": ["HSE06 with spin–orbit coupling wasn't run, since so plain a metal would have no gap with it either."]}, "run_times": {"this_property": ["HSE06 single point with band energies (14 atoms, 48 k-points, bands at 4 k-points): 27 s on 32 vCPUs (Intel Xeon)."]}}